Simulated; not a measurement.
{"formula": "Sc3CoRh2", "space_group": "P4/mmm", "property": "relaxed structure and formation energy", "method": {"name": "r²SCAN", "program": "dft", "known_error": "On magnetic metals in our tests, it missed measured formation enthalpies by 0.08 eV per atom and volumes by 2% on average. Its competing phases and elements may have used any of our builds. Put on one zero, their energies agreed within 0.13 meV per atom in nine of ten, but about one magnetic run in fifty ended in another state."}, "notes": ["A learned potential took the relaxation's first steps, and DFT finished it. No distortion of lower symmetry was looked for, except any that an order of spins or orbitals brings, so the crystal may be unstable against one.", "The hull is built from a list of measured and predicted phases of these elements, in the same method. Most of those were relaxed by a learned potential and then loosely by DFT, which in a few left the potential's cell as it was.", "In our tests the cohesive energies of 22 transition metals missed by 0.4 eV per atom on average, and a compound carries its elements' errors in proportion.", "The states at the Fermi level are averaged over about 0.1 eV.", "A label such as Sc1 counts that element's sites, in the structure's order.", "The formation energy is relative to hcp Sc (ferromagnetic in r²SCAN, unlike the real metal; the moments lower that metal by about 40 meV per Sc atom), ferromagnetic fcc Co (lower in r²SCAN than its usual form) and fcc Rh.", "Our list of phases has no other structure of this formula, so none was compared.", "r²SCAN puts the magnetic metals Cr, Fe and Co too low in energy beside many of their compounds, so one that has been made can seem unstable, most of all where that element is among its competing phases. In our tests, the formation energies of CoSb, Co₂P, Zr₂Co, HfCo₂, FeGe, FeSi and Cr₃Si lay about 0.1 to 0.2 eV per atom above measured ones, but those of Pt's alloys with Cr or Fe (CrPt₃, FePt, FePt₃ and Fe₃Pt) lay about as far below.", "r²SCAN can give a metal moments that are too large, or that the real one lacks, and can choose the wrong order."], "values": {"formation_energy_eV_per_atom": -0.819, "energy_above_hull_meV_per_atom": 0, "cohesive_energy_eV_per_atom": 5.43, "band_gap_eV": 0.0, "states_at_fermi_level_per_eV_per_atom": 0.31, "unenhanced_sommerfeld_coefficient_mJ_per_K2_per_mol_of_atoms": 0.73, "density_g_per_cm3": 6.82, "volume_Å3_per_atom": 16.21, "magnetic_order": "ferromagnetic", "kind_of_order_is_decided_in_this_method": true, "net_moment_μB_per_formula_unit": 0.38, "dimensions_of_bonding": 3, "is_polar": false, "nearest_neighbours_Å": {"Sc–Co": 2.73, "Sc–Rh": 2.77}, "neighbours": {"Sc1": "8 Rh at 2.77 Å and 6 Sc (4 at 3.18 and 2 at 3.25 Å)", "Sc2": "4 Co at 2.73 Å, 4 Rh at 2.79 Å and 6 Sc (1 at 3.09, 4 at 3.18 and 1 at 3.25 Å)", "Co": "8 Sc at 2.73 Å, 4 Co at 3.18 Å and 2 Rh at 3.18 Å", "Rh": "8 Sc (4 at 2.77 and 4 at 2.79 Å), 5 Rh (4 at 3.18 and 1 at 3.22 Å) and 1 Co at 3.18 Å"}, "lowest_mixture_of_other_formulas": [{"formula": "Sc2CoRh", "space_group": "P4/mmm", "share_of_atoms": 0.667, "formation_energy_eV_per_atom": -0.689, "structure_is_from": "Alexandria"}, {"formula": "ScRh", "space_group": "Pm-3m", "share_of_atoms": 0.333, "formation_energy_eV_per_atom": -1.075, "structure_is_from": "the Materials Project"}], "energy_above_that_mixture_meV_per_atom": -1}, "structure": {"cell": {"a": 3.184, "c": 9.593}, "sites": [["Sc", "1a", 0, 0, 0], ["Sc", "2g", 0, 0, 0.339], ["Co", "1d", 0.5, 0.5, 0.5], ["Rh", "2h", 0.5, 0.5, 0.168]], "relaxed_in": "r²SCAN", "before_relaxation": {"source": "a calculated one from the Alexandria database", "space_group": "P4/mmm", "cell": {"a": 3.188, "c": 9.625}, "sites": [["Sc", "1a", 0, 0, 0], ["Sc", "2g", 0, 0, 0.3409], ["Co", "1d", 0.5, 0.5, 0.5], ["Rh", "2h", 0.5, 0.5, 0.169]]}}, "notes_on_the_results": {"notes": ["The relaxed crystal is itself among the listed phases, one from Alexandria."]}, "run_times": {"relaxation_and_ground_state": ["The learned potential PET-OMat, first guess at the structure, which DFT may not use (6 atoms): 7 s on 4 vCPUs (Intel Xeon).", "r²SCAN single point, 11 runs: from 7 s (6 atoms, 432 k-points, light settings) to 27 s (12 atoms, 242 k-points, spin-polarised, light settings) on 4 vCPUs (AMD EPYC), summing to 2.5 min.", "r²SCAN single point, 6 runs (spin-polarised): from 8 s (12 atoms, 216 k-points, light settings) to 41 s (24 atoms, 242 k-points) on 16 vCPUs (AMD EPYC), summing to 2.3 min.", "r²SCAN relaxation, 5 runs (spin-polarised): from 8 s (6 atoms, 384 k-points, 5 steps) to 64 s (24 atoms, 242 k-points, 4 steps) on 16 vCPUs (AMD EPYC), summing to 2.6 min.", "r²SCAN single point with band energies (6 atoms, 968 k-points, bands at 234 k-points, spin-polarised): 13 s on 16 vCPUs (AMD EPYC).", "Together these used 93 vCPU-minutes."]}}